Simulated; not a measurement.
{"formula": "SmMg2H7", "space_group": "P4_12_12", "property": "surface energy and band edges", "of": {"face": "(1 0 0)", "termination": "H (out of MgH2), with MgH (out of MgH2) at 0.37 Å, 2 H at 0.60 Å, H at 1.14 Å, H at 1.34 Å, Sm2Mg2H2 at 1.71 Å, H at 2.08 Å, H at 2.28 Å, 2 H at 2.82 Å, MgH2 at 3.06 Å, MgH2 at 3.46 Å and 2 H at 3.70 Å beneath it as cut"}, "method": {"name": "r²SCAN on a slab, with HSE06 for the band edges that are marked so", "program": "our DFT code", "known_error": "In our tests on ten faces, ionisation energies were on average 0.4 eV off in HSE06 and 0.8 in r²SCAN, and up to 1.1 and 1.7 too low (MgO), and seven faces' affinities 0.3 and 0.4 eV off on average, and up to 0.9 and 1.2; the surface energy is untested."}, "notes": ["The cut isn't flat, but goes round some atoms.", "The cut breaks 13.8 Mg–H (1.91 to 2.09 Å) and 10.4 Sm–H (2.39 to 2.45 Å) bonds per nm², for the two new faces together.", "The band edges leave out the 4f levels of Sm, which may really lie in the gap and set the ionisation energy or the affinity.", "The slab is bare and stoichiometric. A learned potential (PET-OMat) chose its cut and starting positions, from which r²SCAN relaxed it, with its middle held. A reconstruction may have been missed.", "The remaining notes are on the crystal's structure and ground state.", "Sm is calculated as trivalent, with its 4f electrons held in the core, so their moment and levels are left out. Its PAW file is pslibrary's, regenerated with an added f projector that was set by agreement with VASP.", "Sm's empty 4f level may really lie below the conduction band, and narrow the gap.", "The gap in r²SCAN is usually too narrow, unless a real 4f level lies inside it."], "structure": {"cell": {"a": 6.198, "c": 9.351}, "sites": [["Sm", "4a", 0.2275, 0.2275, 0], ["Mg", "8b", 0.0302, 0.738, 0.9006], ["H", "4a", 0.7462, 0.7462, 0], ["H", "8b", 0.0261, 0.9615, 0.3777], ["H", "8b", 0.065, 0.4233, 0.824], ["H", "8b", 0.1586, 0.6909, 0.5041]], "relaxed_in": "r²SCAN", "starting_structure": "a calculated one from the Materials Project", "slab": {"atoms": 120, "thickness_A": 18.6, "surface_cell": {"a": 6.2, "b": 9.35, "gamma": 90.0}}}, "values": {"surface_energy_J_per_m2": 0.6, "ionisation_energy_eV": 5.46, "electron_affinity_eV": 2.62, "ionisation_energy_hse06_eV": 5.75, "electron_affinity_hse06_eV": 2.48, "gap_at_face_eV": 2.84, "tensile_surface_stress_averaged_over_directions_N_per_m": 0.8, "outer_atoms_move_out_from_slab_middle_A": {"H": -0.05}}, "ground_state": {"method": "r²SCAN", "program": "our DFT code", "energy_above_hull_meV_per_atom": 33, "magnetic_order_without_4f_moments": "none"}, "run_times": {"this_property": ["The learned potential PET-OMat, first guess at the structure, which DFT may not use (40 atoms): 11 s on 4 vCPUs (AMD EPYC).", "The learned potential PET-OMat, screening and relaxations of candidate slabs, 4 runs: from 2.7 min (at most 128 atoms, 1 face) to 12 min (at most 200 atoms, 6 faces) on 16 vCPUs (AMD EPYC), summing to 28 min.", "Our DFT code, r²SCAN relaxation in a fixed cell, 10 runs (cell with vacuum): from 24 s (120 atoms, 6 k-points, 5 steps) to 87 s (80 atoms, 6 k-points, 7 steps) on 16 vCPUs, summing to 11 min.", "Our DFT code, r²SCAN single point, 17 runs (cell with vacuum): from 6 s (80 atoms, 4 k-points) to 81 s (120 atoms, 8 k-points) on 16 vCPUs, summing to 11 min.", "Our DFT code, r²SCAN single point, 3 runs (40 atoms): from 29 s (48 k-points) to 39 s (40 k-points) on 4 vCPUs (Intel Xeon), summing to 97 s.", "Our DFT code, r²SCAN single point with band energies, 5 runs (120 atoms, cell with vacuum): from 35 s (16 k-points, bands at 16 k-points) to 2.0 min (12 k-points, bands at 14 k-points) on 16 vCPUs, summing to 6.4 min.", "Our DFT code, r²SCAN single point with band energies (40 atoms, 32 k-points, bands at 1 k-point): 21 s on 4 vCPUs (Intel Xeon).", "Our DFT code, HSE06 single point with band energies (40 atoms, 32 k-points, bands at 2 k-points): 2.0 min on 16 vCPUs (AMD EPYC).", "Our DFT code, HSE06 single point, 5 runs (80 atoms, 4 k-points, cell with vacuum): 3.1 to 22 min each on 16 vCPUs, summing to 47 min.", "Together these used 28 vCPU-hours.", "These runs were for 5 cuts of its faces together."]}}